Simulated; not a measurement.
{"formula": "Mg4Pd2Sn5", "space_group": "P2/m", "property": "optical response and colour of a metal", "method": {"name": "r²SCAN", "program": "dft", "known_error": "In our tests on 21 metals, its reflectance near 633 nm missed the measured one by 4 percentage points in the median, but by 19 to 28 in copper, TiN and AuAl₂, and in an earlier test by 38 in VN."}, "notes": ["The spectrum is that of independent particles, without local fields or spin–orbit coupling. The free electrons' damping isn't calculated, but taken as 0.1 eV. The transitions between bands are smeared by 0.1 eV, and their lifetimes, which would smooth peaks and dips, are left out.", "A reflectance is a flat surface's at normal incidence, and the colour is that of its mirror reflection in daylight. They and ε are means over polarisations. The film is free-standing and has that mean ε, and the sunlight is AM1.5G. The sphere is far smaller than the wavelength, and a value for a range is a mean over photon energy.", "The lowest plasmon is taken as the first energy at which ε₁ rises through zero with an ε₂ under 2, or under 5 if that zero is sharp. The strongest peak of energy loss can lie far higher. Over 8 eV ε₁ often grazes zero, so the plasmon can be many eV wide, and another zero could have counted. Its energy hasn't been tested against measurement.", "The remaining notes are on the crystal's structure and ground state.", "r²SCAN puts grey tin, the reference for Sn, about 0.1 eV per atom too far below white tin, the metal (against the real difference in Mehl et al., arXiv:2010.07168). So a metal's formation energy can be about 0.1 eV too high for each Sn atom, as our fit to measured intermetallics also finds, with a wide scatter. That changes its energy above the hull only where elemental Sn is a competing phase."], "values": {"unscreened_plasma_energy_of_free_electrons_eV": 6.06, "least_unscreened_plasma_energy_over_polarisations_eV": 4.67, "polarisation_of_plasmon_and_onset": "in the direction in which the crystal conducts best", "lowest_plasmon_eV": 13.31, "interband_onset_eV": null, "reflectance_percent": {"450 nm": 75, "550 nm": 79, "633 nm": 79, "650 nm": 79}, "permittivity_at_633_nm": {"ε1": -22, "ε2": 23}, "interband_ε2": {"0.5 eV": 127, "0.75 eV": 90, "1 eV": 62, "1.25 eV": 42, "1.5 eV": 31, "2 eV": 22, "3 eV": 9.2, "5 eV": 3.7}, "plasmonic_quality_−ε1/ε2_at_633_nm": 0.98, "colour_CIELAB": {"L*": 91, "a*": -1, "b*": 3, "C*": 3}, "sunlight_absorbed_by_an_opaque_piece_percent": 21, "daylight_through_a_10_nm_film_percent": 18, "width_of_hyperbolic_range_eV": 0.0, "absorption_of_a_small_sphere_in_water_um2_per_um3": {"400 to 700 nm": 11, "700 to 1350 nm": 2.1}, "mean_interband_ε2_from_800_to_2500_nm": 66}, "structure": {"cell": {"a": 7.586, "b": 3.264, "c": 9.563, "beta": 92.06}, "sites": [["Mg", "2m", 0.2935, 0, 0.1486], ["Mg", "2m", 0.3045, 0, 0.5698], ["Pd", "2n", 0.4118, 0.5, 0.3586], ["Sn", "1b", 0, 0.5, 0], ["Sn", "2n", 0.0422, 0.5, 0.3399], ["Sn", "2n", 0.362, 0.5, 0.863]], "relaxed_in": "r²SCAN", "starting_structure": "a calculated one from the Alexandria database"}, "ground_state": {"method": "r²SCAN", "program": "dft", "energy_above_hull_meV_per_atom": 81, "magnetic_order": "none"}, "notes_on_the_results": {"notes": ["The free electrons' plasma energy is 6.06 eV (7.9 along b, 5.2 perpendicular to the ab plane and 4.7 along a). The plasmon is given for light polarised in the direction in which the crystal conducts best. With the transitions between bands, the lowest plasmon lies at 13.31 eV, where that polarisation's ε₁ rises through zero and ε₂, with the free electrons' part, is 0.62.", "For light polarised in the direction in which the crystal conducts best, the ε₂ of the transitions between bands is already over 1 at 0.3 eV, the lowest energy that is looked at, so no onset is given. A clear window, in which it stays under 1 just above the plasmon, is looked for only where the plasmon lies under 5 eV.", "At 633 nm, by axis, ε is −26 + 8.1i along b, −25 + 28i at 4° from c and −16 + 32i nearly perpendicular to the bc plane. Depending on the polarisation, the reflectance runs from 71 to 90%, a contrast of 19 points.", "The absorption of a small sphere of it in water has no strong, clear peak between 0.5 and 5 eV, but rises to 116 μm² per μm³ by 5 eV. The sphere's plasmon needs ε₁ near −3.5 and a small ε₂."]}, "run_times": {"this_property": ["r²SCAN single point with independent-particle optics (11 atoms, 264 k-points, 132-point k-mesh for the optics, 154 bands, k·p interpolation between the k-points): 51 s on 16 vCPUs (AMD EPYC)."]}}